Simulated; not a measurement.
{"formula": "AcH2", "space_group": "Fm-3m", "property": "optical response and colour of a metal", "method": {"name": "r²SCAN", "program": "dft", "known_error": "In our tests on 21 metals, its reflectance near 633 nm missed the measured one by 4 percentage points in the median, but by 19 to 28 in copper, TiN and AuAl₂, and in an earlier test by 38 in VN."}, "notes": ["The spectrum is that of independent particles, without local fields or spin–orbit coupling. The free electrons' damping isn't calculated, but taken as 0.1 eV. The transitions between bands are smeared by 0.1 eV, and their lifetimes, which would smooth peaks and dips, are left out.", "A reflectance is a flat surface's at normal incidence, and the colour is that of its mirror reflection in daylight. They and ε are means over polarisations. The film is free-standing and has that mean ε, and the sunlight is AM1.5G. The sphere is far smaller than the wavelength, and a value for a range is a mean over photon energy.", "The lowest plasmon is taken as the first energy at which ε₁ rises through zero with an ε₂ under 2, or under 5 if that zero is sharp. The strongest peak of energy loss can lie far higher."], "values": {"unscreened_plasma_energy_of_free_electrons_eV": 4.07, "lowest_plasmon_eV": 1.44, "interband_onset_eV": 1.94, "width_of_clear_window_above_plasmon_eV": 0.51, "reflectance_percent": {"450 nm": 41, "550 nm": 46, "633 nm": 25, "650 nm": 22}, "permittivity_at_633_nm": {"ε1": 8.9, "ε2": 1.4}, "interband_ε2": {"0.5 eV": 0.0, "0.75 eV": 0.0, "1 eV": 0.0, "1.25 eV": 0.0, "1.5 eV": 0.0, "2 eV": 2.0, "3 eV": 2.6, "5 eV": 2.8}, "colour_CIELAB": {"L*": 71, "a*": -22, "b*": 1, "C*": 22}, "sunlight_absorbed_by_an_opaque_piece_percent": 54, "daylight_through_a_10_nm_film_percent": 38, "absorption_of_a_small_sphere_in_water_um2_per_um3": {"400 to 700 nm": 27, "700 to 1350 nm": 22}, "mean_interband_ε2_from_800_to_2500_nm": 0.0}, "structure": {"cell": {"a": 5.919}, "sites": [["Ac", "4a", 0, 0, 0], ["H", "8c", 0.25, 0.25, 0.25]], "relaxed_in": "r²SCAN", "starting_structure": "a calculated one from the Materials Project"}, "ground_state": {"method": "r²SCAN", "program": "dft", "energy_above_hull_meV_per_atom": 0, "magnetic_order": "none"}, "notes_on_the_results": {"notes": ["With the transitions between bands, the lowest plasmon lies at 1.44 eV, where the mean ε₁ rises through zero and ε₂, with the free electrons' part, is 0.55.", "Up to 8 eV, the mean ε₂ of the transitions between bands has local peaks of 18 at 2.3 eV, 4.5 at 5.8 eV and 6.4 at 7.1 eV. It first reaches 1 at 1.94 eV. It stays under 1 from the plasmon up to 1.94 eV, which is a clear window of 0.51 eV.", "Between 0.5 and 5 eV, a small sphere of it in water absorbs with its most prominent peak at 1.23 eV, where its cross-section for each volume is 148 μm² per μm³ and ε is −3.5 + 0.88i. The sphere's plasmon needs ε₁ near −3.5 and a small ε₂."]}, "run_times": {"this_property": ["r²SCAN single point with independent-particle optics (3 atoms, 11×11×11 k-mesh, 29 empty bands): 55 s on 4 vCPUs (AMD EPYC)."]}}